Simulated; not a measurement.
{"formula": "Na2Tl2PtO6", "space_group": "C2/m", "property": "refractive index and optical absorption", "method": {"name": "r²SCAN by independent particles, moved to HSE06's gap, without excitons, local fields, phonons or spin–orbit coupling", "program": "dft", "known_error": "In our tests on 54 crystals with direct gaps over 1.2 eV, it missed the refractive index measured below the gap by 3% on average, while Abbe numbers were about a quarter too high, and absorption near the edge was often only half the measured."}, "notes": ["If p, d or f levels of Tl and Pt form a band edge, spin–orbit coupling mixes them, which can brighten a weak or forbidden transition, though not one that parity forbids, and can shrink the spread between polarisations.", "The onsets share the error of HSE06's gap. We have no test on such crystals, and in our tests on nine compounds of Pd, Pt or Ir without moments, none an oxide, fluoride or chloride, HSE06 missed the measured gap by 0.3 eV on average, either way.", "The remaining notes are on the crystal's structure and ground state.", "In our tests on compounds of Rh, Ir, Pd, Pt or Au with oxygen or a halogen, the gap in r²SCAN was typically 30 to 50% narrower than HSE06's, which may itself be too wide."], "values": {"refractive_index_at_long_wavelengths": 2.26, "electronic_permittivity": 5.09, "refractive_index_at_589_nm": 2.4, "refractive_index_at_589_nm_by_polarisation": {"perpendicular to the ab plane": 2.09, "along a": 2.52, "along b": 2.56}, "birefringence_at_long_wavelengths": 0.372, "birefringence_at_589_nm": 0.474, "abbe_number": null, "onset_of_direct_absorption_at_1_per_μm_eV": 2.88, "onset_above_band_gap_eV": 0.61, "onset_of_direct_absorption_at_10_per_μm_eV": 3.36, "direct_absorption_at_589_nm_per_μm": 0, "efficiency_of_an_ideal_solar_cell_0.5_μm_thick_by_direct_absorption_percent": 5.6}, "structure": {"cell": {"a": 5.813, "b": 9.8, "c": 5.725, "beta": 108.23}, "sites": [["Na", "4g", 0, 0.1591, 0], ["Tl", "4h", 0, 0.3363, 0.5], ["Pt", "2c", 0, 0, 0.5], ["O", "4i", 0.2274, 0, 0.2991], ["O", "8j", 0.2058, 0.1511, 0.703]], "relaxed_in": "r²SCAN", "starting_structure": "a calculated one from the Alexandria database"}, "ground_state": {"method": "r²SCAN", "program": "dft", "energy_above_hull_meV_per_atom": 35, "magnetic_order": "none"}, "notes_on_the_results": {"notes": ["Every transition is moved up by 0.89 eV, which makes the least direct gap 2.51 eV, as in HSE06. The band gap in HSE06 is 2.26 eV, and without phonons nothing is absorbed between the two.", "The transition across r²SCAN's least direct gap, at Γ, is forbidden or nearly so: its Kane energy 2|p|²/m is under 0.01 eV. The first transition at that point whose mean Kane energy is 1 eV or more lies 1.37 eV higher.", "Direct absorption that is under 1 per μm, but can still matter in a thick piece, begins at the least direct gap of 2.51 eV.", "Some polarisation reaches 1 per μm at 2.80 eV, and at 3.25 eV all of them do, a spread of 0.45 eV. The first polarisation lies along b and the last nearly perpendicular to the ab plane, 90° apart.", "Up to 10 eV, the mean ε₂, smoothed by 0.1 eV, has peaks of 6.2 at 5.0 eV, 6.0 at 6.2 eV, 5.8 at 6.9 eV and 2.7 at 8.8 eV.", "The mean index rises by 0.1435 from 656 to 486 nm, for an Abbe number of 9.8, which doesn't count, since the crystal absorbs at or near those wavelengths.", "Sunlight (AM1.5G) offers 9.5 mA/cm² above the band gap of 2.26 eV, of which a film 500 nm thick on a mirror, with no reflection at its front, absorbs 3.1 by direct transitions. With only the radiative loss of a perfect absorber with that gap, a film's efficiency would be 5.6%.", "Spin–orbit coupling, which is left out, narrows the band gap by 0.07 eV, but hardly changes the least direct one."]}, "run_times": {"this_property": ["HSE06 single point with band energies (11 atoms, 96 k-points, bands at 4 k-points): 12 s on 16 vCPUs (AMD EPYC).", "r²SCAN single point with independent-particle optics (11 atoms, 96 k-points, 48-point k-mesh for the optics, 88 bands, k·p interpolation between the k-points): 70 s on 4 vCPUs (Intel Xeon).", "r²SCAN single point with independent-particle optics (11 atoms, 96 k-points, 1 k-point for the optics, 22 empty bands): 28 s on 4 vCPUs (Intel Xeon).", "Together these used 9.7 vCPU-minutes."]}}